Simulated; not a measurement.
{"formula": "La5Sn3", "space_group": "I4/mcm", "property": "magnetic moments under pressure", "method": {"name": "r²SCAN, from cells of slightly less and more volume with the shape and atoms relaxed, at 0 K", "program": "dft", "known_error": "In our tests of r²SCAN on three strongly magnetic metals, the net moment's fall with pressure was within 12% of the measured one in two of them, but three times too small in YFe₂, and in 29 crystals whose d ln m/d ln V was 1 or more, another meta-GGA found no magnetic order in half, and typically differed by a factor of two in the rest."}, "notes": ["The values leave out spin–orbit coupling.", "The remaining notes are on the crystal's structure and ground state.", "r²SCAN can give a metal moments that are too large, or that the real one lacks, and can choose the wrong order."], "structure": {"cell": {"a": 12.849, "c": 6.47}, "sites": [["La", "4b", 0, 0.5, 0.25], ["La", "16k", 0.0833, 0.2152, 0], ["Sn", "4a", 0, 0, 0.25], ["Sn", "8h", 0.1602, 0.6602, 0]], "relaxed_in": "r²SCAN", "starting_structure": "a calculated one from the Materials Project"}, "values": {"log_moment_slope_with_log_volume": 1.28, "hydrostatic_bulk_modulus_GPa": 43.5}, "ground_state": {"method": "r²SCAN", "program": "dft", "energy_above_hull_meV_per_atom": 0, "magnetic_order": "ferromagnetic"}, "notes_on_the_results": {"notes": ["With 2% less and more volume (steps of 0.02 in ln V), and the shape and atoms relaxed, in the same magnetic order, the pressure changes by +0.91 and −0.83 GPa, which is a bulk modulus of 43.5 GPa. Each 1% of volume changes a by 0.21% and c by 0.57%.", "The integral of the spin density's size, which is 0.46 μB per atom, changes by −2.64% when squeezed and by +2.47% when stretched, so d ln m/d ln V is 1.28. The net moment changes by −0.077 and +0.066 μB per formula unit."]}, "run_times": {"this_property": ["r²SCAN relaxation in a fixed cell, 7 runs (16 atoms, 160 k-points, spin-polarised): from 41 s (1 step) to 83 s (3 steps) on 16 vCPUs (AMD EPYC), summing to 6.8 min."]}}